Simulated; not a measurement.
{"formula": "CuMn3Fe8O16", "space_group": "R3m", "property": "relaxed structure and formation energy", "method": {"name": "r²SCAN+U (U = 1.7 eV on Mn and 2.5 eV on Fe)", "program": "dft", "known_error": "On oxides and halides with a U in our tests, it missed measured formation enthalpies by 0.03 eV per atom and volumes by 1% on average. Its competing phases and elements may have used any of our builds. Put on one zero, their energies agreed within 0.13 meV per atom in nine of ten, but about one magnetic run in fifty ended in another state."}, "notes": ["A learned potential took the relaxation's first steps, and DFT finished it. No distortion of lower symmetry was looked for, except any that an order of spins or orbitals brings, so the crystal may be unstable against one.", "The hull is built from a list of measured and predicted phases of these elements, in the same method. Most of those were relaxed by a learned potential and then loosely by DFT, which in a few left the potential's cell as it was.", "The energies of the metals with a U, and of O₂, F₂ and Cl₂, each have a shift that is fitted to measured formation enthalpies.", "The states at the Fermi level are averaged over about 0.1 eV.", "A label such as Mn1 counts that element's sites, in the structure's order.", "The formation energy is relative to fcc Cu, Mn's fitted energy, Fe's fitted energy and O₂'s fitted energy.", "r²SCAN binds monovalent Cu in oxides too weakly against divalent Cu and the metal, by about 0.1 eV for each Cu atom in our test against measurement. So it makes Cu₂O unstable against CuO and Cu, though the real one is stable.", "r²SCAN+U can choose the wrong magnetic order, or give one to a crystal that really has none."], "caution": "Some of these results are doubtful; see the notes after them.", "values": {"formation_energy_eV_per_atom": -1.704, "energy_above_hull_meV_per_atom": 31, "band_gap_eV": 0.0, "states_at_fermi_level_per_eV_per_atom": 0.13, "unenhanced_sommerfeld_coefficient_mJ_per_K2_per_mol_of_atoms": 0.32, "density_g_per_cm3": 5.03, "volume_Å3_per_atom": 10.99, "magnetic_order": "ferrimagnetic", "kind_of_order_is_decided_in_this_method": true, "net_moment_μB_per_formula_unit": 24.0, "dimensions_of_bonding": 3, "is_polar": true, "nearest_neighbours_Å": {"Cu–O": 1.98, "Mn–O": 2.0, "Fe–O": 2.03}, "neighbours": {"Cu": "4 O (3 at 1.98 and 1 at 2.01 Å) [CuO₄ tetrahedron]", "Mn1, Mn2 and Mn3": "4 O at 2.00 to 2.02 Å [MnO₄ tetrahedron]", "Fe1, Fe2, Fe3 and Fe4": "6 O at 2.03 to 2.05 Å [FeO₆ octahedron, angles 84 to 96°]", "O1, O2, O3, O5, O6 and O8": "1 Mn at 2.00 to 2.02 Å and 3 Fe at 2.03 to 2.04 Å", "O4 and O7": "1 Cu at 1.98 to 2.01 Å and 3 Fe at 2.03 to 2.05 Å"}, "shortest_distances_of_other_pairs_Å": {"Fe–Fe": 2.99, "Mn–Fe": 3.51, "Cu–Fe": 3.51, "Cu–Mn": 3.68, "Mn–Mn": 3.68}, "lowest_mixture_of_other_formulas": [{"formula": "MnFe2O4", "space_group": "Fd-3m", "share_of_atoms": 0.5, "formation_energy_eV_per_atom": -1.826}, {"formula": "Fe2O3", "space_group": "R-3c", "share_of_atoms": 0.357, "formation_energy_eV_per_atom": -1.703, "structure_is_from": "the Materials Project"}, {"formula": "CuMnO2", "space_group": "C2/m", "share_of_atoms": 0.143, "formation_energy_eV_per_atom": -1.501, "structure_is_from": "the Materials Project"}], "energy_above_that_mixture_meV_per_atom": 31}, "structure": {"cell": {"a": 6.008, "c": 29.526}, "sites": [["Cu", "3a", 0, 0, 0.0005], ["Mn", "3a", 0, 0, 0.125], ["Mn", "3a", 0, 0, 0.4997], ["Mn", "3a", 0, 0, 0.6254], ["Fe", "3a", 0, 0, 0.3124], ["Fe", "3a", 0, 0, 0.8128], ["Fe", "9b", 0.1663, 0.8337, 0.8963], ["Fe", "9b", 0.1672, 0.8328, 0.3956], ["O", "3a", 0, 0, 0.1933], ["O", "3a", 0, 0, 0.4315], ["O", "3a", 0, 0, 0.6932], ["O", "3a", 0, 0, 0.9325], ["O", "9b", 0.1517, 0.8483, 0.2692], ["O", "9b", 0.1516, 0.8484, 0.7689], ["O", "9b", 0.1795, 0.8205, 0.0222], ["O", "9b", 0.1814, 0.8186, 0.5229]], "relaxed_in": "r²SCAN+U (U = 1.7 eV on Mn and 2.5 eV on Fe)", "before_relaxation": {"source": "a calculated one from the Materials Project", "space_group": "R3m", "cell": {"a": 6.114, "c": 30.014}, "sites": [["Cu", "3a", 0, 0, 0], ["Mn", "3a", 0, 0, 0.1247], ["Mn", "3a", 0, 0, 0.4997], ["Mn", "3a", 0, 0, 0.6254], ["Fe", "3a", 0, 0, 0.3126], ["Fe", "3a", 0, 0, 0.8125], ["Fe", "9b", 0.1663, 0.8337, 0.8963], ["Fe", "9b", 0.167, 0.833, 0.3953], ["O", "3a", 0, 0, 0.1941], ["O", "3a", 0, 0, 0.4302], ["O", "3a", 0, 0, 0.6942], ["O", "3a", 0, 0, 0.9325], ["O", "9b", 0.149, 0.851, 0.2686], ["O", "9b", 0.1486, 0.8514, 0.7685], ["O", "9b", 0.1809, 0.8191, 0.0222], ["O", "9b", 0.1846, 0.8154, 0.5232]]}}, "notes_on_the_results": {"notes": ["Through its 4 O, Cu shares corners with 12 Fe. Through its 4 O, each Mn shares corners with 12 Fe. Through its 6 O, each Fe shares edges with 6 Fe, and corners with 0 to 3 Cu and 3 to 6 Mn.", "No other structure of this formula was found to lie lower.", "Occupations of the d shells' natural orbitals, out of 1 for each spin, with U = 2.5 eV on Fe and 1.7 eV on Mn: Mn1, majority 0.99 × 2, 0.97 × 3 and minority 0.08 × 3, 0.04 × 2; Mn2, majority 0.99 × 2, 0.97 × 3 and minority 0.09 × 2, 0.08, 0.04 × 2; Mn3, majority 0.99 × 2, 0.97 × 3 and minority 0.09, 0.08 × 2, 0.04 × 2; Fe1, majority 1.00 × 3, 0.99 × 2 and minority 0.28 × 2, 0.10, 0.08 × 2. Other sites are left out.", "The electrons with a U may settle in several states, and this is the lowest that a search found in this cell.", "Its Fermi level lies about 0.2 eV below a gap of about 0.8 eV, with 1 hole between them for every 28 atoms.", "The crystal comes out as a metal with its U, which suits insulators: a U favours moments, and an order of charges or orbitals that would open a gap can be missed."]}, "run_times": {"relaxation_and_ground_state": ["The learned potential PET-OMat, first guess at the structure, which DFT may not use (28 atoms): 7 s on 4 vCPUs (Intel Xeon).", "r²SCAN+U single point, 7 runs (28 atoms, spin-polarised): from 15 s (25 k-points, light settings) to 6.6 min (32 k-points) on 4 vCPUs (AMD EPYC), summing to 24 min.", "r²SCAN+U single point, 68 runs (spin-polarised): from 11 s (28 atoms, 64 k-points, light settings) to 90 s (56 atoms, 128 k-points) on 16 vCPUs (AMD EPYC), summing to 28 min.", "r²SCAN+U search for the lowest filling of the orbitals, 4 runs (28 atoms, spin-polarised, light settings): from 25 s (16 k-points) to 29 min (12 k-points) on 4 vCPUs (AMD EPYC), summing to 36 min.", "r²SCAN+U single point, 2 runs (28 atoms, 32 k-points, spin-polarised): 94 s to 13 min each on 4 vCPUs (AMD EPYC).", "r²SCAN+U single point (28 atoms, 64 k-points, spin-polarised, light settings): 32 s on 16 vCPUs (AMD EPYC).", "r²SCAN+U relaxation, 8 runs (spin-polarised): from 45 s (28 atoms, 108 k-points, 6 steps) to 16 min (28 atoms, 196 k-points, 14 steps) on 16 vCPUs (AMD EPYC), summing to 35 min.", "r²SCAN+U single point with band energies, 2 runs (28 atoms, 256 k-points, spin-polarised): 40 s (bands at 3 k-points) and 97 s (bands at 98 k-points) on 16 vCPUs (AMD EPYC).", "Together these used 23 vCPU-hours."]}}